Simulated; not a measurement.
{"formula": "Dy3Pd2Ga9", "space_group": "Immm", "property": "optical response and colour of a metal", "method": {"name": "r²SCAN", "program": "our DFT code", "known_error": "In our tests on 21 metals, its reflectance near 633 nm missed the measured one by 4 percentage points in the median, but by 19 to 28 in copper, TiN and AuAl₂, and in an earlier test by 38 in VN."}, "notes": ["The spectrum is that of independent particles, without local fields or spin–orbit coupling. The free electrons' damping isn't calculated, but taken as 0.1 eV. The transitions between bands are smeared by 0.1 eV, and their lifetimes, which would smooth peaks and dips, are left out.", "A reflectance is a flat surface's at normal incidence, and the colour is that of its mirror reflection in daylight. They and ε are means over polarisations. The film is free-standing and has that mean ε, and the sunlight is AM1.5G. The sphere is far smaller than the wavelength, and a value for a range is a mean over photon energy.", "The 4f electrons of Dy are held in the core, so every transition from or to them is missing.", "The lowest plasmon is taken as the first energy at which ε₁ rises through zero with an ε₂ under 2, or under 5 if that zero is sharp. The strongest peak of energy loss can lie far higher. Over 8 eV ε₁ often grazes zero, so the plasmon can be many eV wide, and another zero could have counted. Its energy hasn't been tested against measurement.", "The remaining notes are on the crystal's structure and ground state.", "Dy is calculated as trivalent, with its 4f electrons held in the core, so their moment and levels are left out. Its PAW file is pslibrary's, regenerated with an added f projector that was set by agreement with VASP."], "structure": {"cell": {"a": 4.244, "b": 9.424, "c": 12.482}, "sites": [["Dy", "2a", 0, 0, 0], ["Dy", "4i", 0, 0, 0.3028], ["Pd", "4h", 0, 0.1892, 0.5], ["Ga", "2d", 0.5, 0, 0.5], ["Ga", "8l", 0, 0.2808, 0.138], ["Ga", "8l", 0, 0.3672, 0.3431]], "relaxed_in": "r²SCAN", "starting_structure": "a calculated one from the Materials Project"}, "values": {"unscreened_plasma_energy_of_free_electrons_eV": 2.87, "least_unscreened_plasma_energy_over_polarisations_eV": 2.59, "polarisation_of_plasmon_and_onset": "along a", "lowest_plasmon_eV": 14.64, "interband_onset_eV": null, "reflectance_percent": {"450 nm": 58, "550 nm": 61, "633 nm": 63, "650 nm": 63}, "permittivity_at_633_nm": {"ε1": 0.98, "ε2": 35}, "interband_ε2": {"0.5 eV": 64, "0.75 eV": 42, "1 eV": 32, "1.25 eV": 33, "1.5 eV": 33, "2 eV": 34, "3 eV": 18, "5 eV": 8.3}, "colour_CIELAB": {"L*": 83, "a*": -1, "b*": 3, "C*": 3}, "sunlight_absorbed_by_an_opaque_piece_percent": 40, "daylight_through_a_10_nm_film_percent": 14, "width_of_hyperbolic_range_eV": 0.0, "absorption_of_a_small_sphere_in_water_um2_per_um3": {"400 to 700 nm": 11, "700 to 1350 nm": 3.5}, "mean_interband_ε2_from_800_to_2500_nm": 39}, "ground_state": {"method": "r²SCAN", "program": "our DFT code", "energy_above_hull_meV_per_atom": 0, "magnetic_order_without_4f_moments": "none"}, "notes_on_the_results": {"notes": ["The free electrons' plasma energy is 2.87 eV (3.2 along a, 2.6 along b and 2.8 along c). The plasmon is given for light polarised along a, where the crystal conducts best. That polarisation's ε₁ first rises through zero at 0.94 eV, but with an ε₂ of 30 that is too damped to count as a plasmon. The lowest zero that is sharp, or has little loss, is the plasmon at 14.64 eV.", "For light polarised along a, the ε₂ of the transitions between bands is already over 1 at 0.3 eV, the lowest energy that is looked at, so no onset is given. A clear window, in which it stays under 1 just above the plasmon, is looked for only where the plasmon lies under 5 eV.", "At 633 nm, by axis, ε is 1.5 + 31i along a, −12 + 33i along b and 13 + 41i along c. Depending on the polarisation, it reflects 60% along a, 68% along b and 61% along c, a contrast of 8 points.", "The absorption of a small sphere of it in water has no strong, clear peak between 0.5 and 5 eV, but rises to 64 μm² per μm³ by 5 eV. The sphere's plasmon needs ε₁ near −3.5 and a small ε₂.", "From 0.3 eV, the lowest energy that is looked at, to 0.94 eV, ε₁ is negative for one polarisation and positive for another, and that is the widest of several such stretches. But to count as hyperbolic it has to be larger in size than ε₂ in both, and no such range is 0.05 eV wide. Within that stretch it comes nearest at 0.66 eV, where ε is −16 + 54i along a, 16 + 55i along b and 14 + 44i along c."]}, "run_times": {"this_property": ["Our DFT code, r²SCAN single point with independent-particle optics (14 atoms, 288 k-points, 99 empty bands): 93 min on 4 vCPUs (AMD EPYC)."]}}